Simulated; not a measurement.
{"formula": "Tl3PO4", "space_group": "P6_3", "property": "Raman spectrum", "method": {"name": "harmonic modes at Γ, from force constants, Born charges and Raman tensors by perturbation theory in r²SCAN, with Placzek's formula for a powder's areas at 532 nm and 300 K, off resonance", "program": "The DFT code, with our own scripts for the modes, their symmetries and their areas", "known_error": "In our tests on 40 insulators, half of 110 measured Raman lines were met within 1.4%, and nine in ten within 7%; the line of largest area was the one that is measured strongest in 8 of 10 crystals (whose spectra we took from memory), and no efficiency was set against a measured one."}, "notes": ["Strongest means of largest area. Widths aren't calculated, and a narrow line may stand taller.", "Only a few kinds of bond are examined in naming a mode's motion, so it may also stretch others.", "The vibrations are calculated without spin–orbit coupling, which can shift them with such heavy atoms.", "Stability away from Γ wasn't calculated.", "The remaining notes are on the crystal's structure and ground state.", "The gap in r²SCAN is typically 20 to 30% too narrow, by our tests.", "With spin–orbit coupling a gap in r²SCAN is usually too narrow, so it needn't be nearer the real one than the gap without."], "caution": "Some of these results are doubtful; see the notes after them.", "values": {"lines_allowed_by_symmetry": 22, "strongest_line_cm-1": 86, "strongest_line_percent_of_area": 49, "strongest_line_efficiency_1e-9_per_cm_per_sr": 450, "total_efficiency_1e-9_per_cm_per_sr": 910, "lines": [{"frequency_cm-1": 33, "symmetry": "A", "area_percent_of_strongest": null, "kinetic_energy_and_motion": "Tl 83%"}, {"frequency_cm-1": 42, "symmetry": "E2", "area_percent_of_strongest": null, "kinetic_energy_and_motion": "Tl 93%"}, {"frequency_cm-1": 46, "symmetry": "E2", "area_percent_of_strongest": null, "kinetic_energy_and_motion": "Tl 95%"}, {"frequency_cm-1": 50, "symmetry": "E1", "area_percent_of_strongest": null, "kinetic_energy_and_motion": "Tl 98%"}, {"frequency_cm-1": 56, "symmetry": "E1", "area_percent_of_strongest": 2, "kinetic_energy_and_motion": "Tl 97%"}, {"frequency_cm-1": 67, "symmetry": "E2", "area_percent_of_strongest": 16, "kinetic_energy_and_motion": "Tl 95%"}, {"frequency_cm-1": 86, "symmetry": "A", "area_percent_of_strongest": 100, "kinetic_energy_and_motion": "Tl 73%, O 22%"}, {"frequency_cm-1": 101, "symmetry": "A", "area_percent_of_strongest": 20, "kinetic_energy_and_motion": "Tl 53%, O 38%"}, {"frequency_cm-1": 125, "symmetry": "E2", "area_percent_of_strongest": 4, "kinetic_energy_and_motion": "O 70%, P 19%; shifts PO₄ groups"}, {"frequency_cm-1": 128, "symmetry": "E1", "area_percent_of_strongest": 6, "kinetic_energy_and_motion": "O 74%, P 17%"}, {"frequency_cm-1": 175, "symmetry": "E2", "area_percent_of_strongest": 16, "kinetic_energy_and_motion": "O 85%; turns PO₄ groups"}, {"frequency_cm-1": 187, "symmetry": "A", "area_percent_of_strongest": 8, "kinetic_energy_and_motion": "O 87%; turns PO₄ groups"}, {"frequency_cm-1": 204, "symmetry": "E1", "area_percent_of_strongest": 1, "kinetic_energy_and_motion": "O 80%; turns PO₄ groups"}, {"frequency_cm-1": 405, "symmetry": "E2", "area_percent_of_strongest": 2, "kinetic_energy_and_motion": "O 99%; bends PO₄ groups"}, {"frequency_cm-1": 410, "symmetry": "E1", "area_percent_of_strongest": 4, "kinetic_energy_and_motion": "O 99%; bends PO₄ groups"}, {"frequency_cm-1": 533, "symmetry": "A", "area_percent_of_strongest": "<1", "kinetic_energy_and_motion": "O 72%, P 28%; bends PO₄ groups"}, {"frequency_cm-1": 545, "symmetry": "E2", "area_percent_of_strongest": "<1", "kinetic_energy_and_motion": "O 78%, P 22%; bends PO₄ groups"}, {"frequency_cm-1": 551, "symmetry": "E1", "area_percent_of_strongest": "<1", "kinetic_energy_and_motion": "O 78%, P 22%; bends PO₄ groups"}, {"frequency_cm-1": 897, "symmetry": "A", "area_percent_of_strongest": 10, "kinetic_energy_and_motion": "O 86%; stretches P–O"}, {"frequency_cm-1": 938, "symmetry": "A", "area_percent_of_strongest": 4, "kinetic_energy_and_motion": "O 71%, P 29%; stretches P–O"}, {"frequency_cm-1": 983, "symmetry": "E1", "area_percent_of_strongest": 5, "kinetic_energy_and_motion": "O 56%, P 44%; stretches P–O antisymmetrically"}, {"frequency_cm-1": 1010, "symmetry": "E2", "area_percent_of_strongest": 5, "kinetic_energy_and_motion": "O 55%, P 45%; stretches P–O antisymmetrically"}], "optical_modes_by_where_symmetry_allows_them": {"Raman": "8E2", "Raman and infrared": "7A + 7E1", "neither Raman nor infrared": "8B"}, "mean_electronic_permittivity": 4.26}, "structure": {"cell": {"a": 8.527, "c": 5.088}, "sites": [["Tl", "6c", 0.0904, 0.3594, 0], ["P", "2b", "1/3", "2/3", 0.4871], ["O", "2b", "1/3", "2/3", 0.1794], ["O", "6c", 0.1383, 0.5374, 0.5829]], "relaxed_in": "r²SCAN", "starting_structure": "a calculated one from the Materials Project"}, "ground_state": {"method": "r²SCAN", "program": "dft", "energy_above_hull_meV_per_atom": 0, "magnetic_order": "none"}, "notes_on_the_results": {"notes": ["Its lines under 50 cm⁻¹ aren't counted among the strongest, in the shares or in the efficiencies. They lie close to the laser's own line, and their areas go nearly as the inverse square of an unsure frequency. As calculated, and in percent of the strongest line above 50 cm⁻¹, those areas are 18 at 33, 32 at 42, 6 at 46 and 31 at 50 cm⁻¹.", "For the three strongest lines above 50 cm⁻¹, the sites with at least 15% of the kinetic energy are: Tl (73%) and O2 (19%) in the A line at 86 cm⁻¹; Tl (53%) and O2 (33%) in the A line at 101 cm⁻¹; Tl (95%) in the E2 line at 67 cm⁻¹. An element's sites are numbered in the structure's order.", "Polar modes are given at their transverse frequencies, with only the Raman area that is scattered within about 15 cm⁻¹ of those. Their longitudinal and oblique waves scatter at other frequencies, up to 1027 cm⁻¹, and are left out of the lines, the total and the shares."]}, "run_times": {"this_property": ["r²SCAN DFPT Γ-point phonons, permittivity and Born charges with their ground state (16 atoms, 45 k-points, further k-points of its own for the field's response): 36 s on 16 vCPUs (AMD EPYC).", "r²SCAN DFPT Raman tensors and χ⁽²⁾ with their ground state (16 atoms, 12 k-points, 45-point k-mesh for the density and further k-points of its own for the field's response): 40 s on 16 vCPUs (AMD EPYC).", "Together these used 20 vCPU-minutes."]}}